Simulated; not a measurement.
{"formula": "Rb3Nb2AsSe11", "space_group": "Cc", "property": "the gap, split-off energies, and Rashba and valley splittings of an insulator", "method": {"name": "a study of the band edges with spin–orbit coupling, starting from the crystal as relaxed in r²SCAN+rVV10", "program": "dft", "settings": {"functional": "r2SCAN"}, "run_in": "r²SCAN with spin–orbit coupling", "as_run": ["The DFT code calculated the crystal again in r²SCAN with spin–orbit coupling, self-consistently and with no atom moved."], "in_general": "The DFT code finds the band edges self-consistently with spin–orbit coupling, on the ground state's structure. A Rashba or other linear coefficient is half the slope at which the spins' branches part, from where time reversal joins them. In r²SCAN, split-off energies lie typically 5% under the measurements in Carrier and Wei (arXiv:cond-mat/0403409). One giant Rashba splitting matches Sakano's photoemission (arXiv:1205.3005). The gaps are too narrow. The DFT code gives the levels and spins. Our own scripts take their differences and slopes, and take the crystal field out of a split-off energy by Hopfield's model."}, "notes": ["The DFT code calculated the crystal again in r²SCAN with spin–orbit coupling, self-consistently and with no atom moved."], "structure": {"cell": {"a": 15.099, "b": 13.216, "c": 10.045, "beta": 99.97}, "sites": [["Rb", "4a", 0, 0.0676, 0], ["Rb", "4a", 0.1114, 0.4211, 0.7562], ["Rb", "4a", 0.2482, 0.0783, 0.6703], ["Nb", "4a", 0.1993, 0.2283, 0.2735], ["Nb", "4a", 0.3822, 0.2957, 0.0871], ["As", "4a", 0.4641, 0.1577, 0.8219], ["Se", "4a", 0.0334, 0.168, 0.6738], ["Se", "4a", 0.0882, 0.3101, 0.0775], ["Se", "4a", 0.1176, 0.343, 0.4311], ["Se", "4a", 0.1298, 0.0792, 0.3315], ["Se", "4a", 0.2028, 0.2056, 0.0145], ["Se", "4a", 0.296, 0.4635, 0.0263], ["Se", "4a", 0.3052, 0.4059, 0.2493], ["Se", "4a", 0.3307, 0.2514, 0.4792], ["Se", "4a", 0.3679, 0.1613, 0.2927], ["Se", "4a", 0.3948, 0.3198, 0.8294], ["Se", "4a", 0.3943, 0.1, 0.0102]], "relaxed_in": "r²SCAN+rVV10", "starting_structure": "a measured one from the Crystallography Open Database"}, "values": {"band_gap_with_spin–orbit_coupling_in_r²SCAN_in_eV": 1.42, "split-off_energy_of_the_valence_edge_in_r²SCAN_in_eV": null, "spin_splitting_at_the_valence_edge_in_r²SCAN_in_meV": 20, "linear_coefficient_of_the_valence_edge's_spin_splitting_in_r²SCAN_in_eV_Å": null, "share_of_Rashba's_pattern_in_the_valence_edge's_spins_in_r²SCAN_in_%": null, "share_of_the_valence_edge's_spins_on_one_axis_in_r²SCAN_in_%": null, "overall_share_of_the_valence_edge's_spins_on_one_axis_in_r²SCAN_in_%": null, "split-off_energy_of_the_conduction_edge_in_r²SCAN_in_eV": null, "spin_splitting_at_the_conduction_edge_in_r²SCAN_in_meV": 2, "linear_coefficient_of_the_conduction_edge's_spin_splitting_in_r²SCAN_in_eV_Å": null, "share_of_Rashba's_pattern_in_the_conduction_edge's_spins_in_r²SCAN_in_%": null, "share_of_the_conduction_edge's_spins_on_one_axis_in_r²SCAN_in_%": null, "overall_share_of_the_conduction_edge's_spins_on_one_axis_in_r²SCAN_in_%": null, "valley_splitting_of_the_valence_edge_in_r²SCAN_in_meV": 0}, "notes_on_the_results": {"notes": ["Band gap with the coupling: 1.42 eV, indirect, from a point near k = (0.33, 0, 0.25) to a point near k = (0.88, 0.02, −0.55), against 1.44 eV without it. At the conduction edge's k-point the direct gap is only 80 meV wider. Here k is in the reciprocal axes of the conventional cell.", "Without the coupling, neither edge is a threefold level that lies clear of the other bands, so no split-off energy is given.", "Spins at the valence edge: the band's two branches lie 20 meV apart. The edge lies 0.193 Å⁻¹ from the zone-boundary point k = (0, 0, 0.5), where time reversal makes them meet, and 77 meV higher than the band there. That is more than the splitting, so the edge has been moved by something else, and no linear coefficient describes it. Close to that point the band's branches part by 2αk, with α of 0.49 eV Å roughly along [1 0 −3], 0.16 along [1 0 1], and next to nothing at right angles to both, which doesn't count as the edge's.", "Spins at the conduction edge: the band's two branches lie 1.7 meV apart. The edge lies 0.068 Å⁻¹ from the zone-boundary point k = (1, 0, −0.5), where time reversal makes them meet, and 10 meV lower than the band there. That is more than the splitting, so the edge has been moved by something else, and no linear coefficient describes it."]}, "run_times": {"this_calculation": ["r²SCAN single point (34 atoms, 12 k-points): 32 s on 4 vCPUs (AMD EPYC).", "r²SCAN single point (34 atoms, 45 k-points): 43 s on 16 vCPUs (AMD EPYC).", "r²SCAN single point with band energies, 3 runs (34 atoms, 12 k-points): from 1.8 min (bands at 51 k-points) to 2.5 min (bands at 47 k-points) on 16 vCPUs, summing to 6.2 min.", "r²SCAN+SOC single point with band energies (34 atoms, 12 k-points, with a search for the band edges over many further k-points): 7.8 min on 16 vCPUs (Intel Xeon).", "Together these used 4.0 vCPU-hours."]}}